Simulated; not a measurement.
{"step": "AlCl2I* → AlCl2* + I*", "face": "γ-TiAl(110)", "about": "Part of a network of reactions for the thermal atomic layer deposition of TiAl on itself. The slab was cut from the crystal at rev-vdW-DF2's lattice (a = 2.808, c = 4.064 Å), and is 8.4 Å thick, with its lowest 57% of atoms held and Al outermost. Its indices are those of the usual four-atom cell, whose a is √2 times that one. In rev-vdW-DF2 it had the lowest surface energy, by only 1 to 3%, of 8 endings of 5 low-index faces that aren't polar, each in its smallest cell, at chemical potentials midway between those of the film's equilibria with its two neighbouring solids. In rev-vdW-DF2's tests of this slab with Cl, CO and an adatom, a finer k-mesh than the energies' moved an energy of adsorption by up to 0.02 eV (1.3%), a wider cell (where the site was the same) by 0.02 eV (1.4%), and more held layers by 0.09 eV (6.0%), where the percentages are of those energies' mean size. The film is taken to be this form of the crystal, though it may grow in another, or be amorphous. The clean slab has no moment in rev-vdW-DF2, but r²SCAN+rVV10 has a magnetic state that is 5 meV an atom lower, which isn't used.", "method": "Plane-wave PAW DFT in our DFT code. rev-vdW-DF2 made the structures and vibrations, from starts that learned potentials proposed, and r²SCAN+rVV10, optB88-vdW and RPBE are single points on those structures. optB88-vdW is close kin to rev-vdW-DF2, so their agreement shows little, and RPBE has no dispersion, so it binds large fragments too weakly. A star marks what is adsorbed. Each fragment is alone in its cell on a clean face, where a film that grows is crowded and rough. Energies are electronic, with no zero-point energy unless they say so. The slab is Al48Ti36, with its lowest 48 atoms held, in a cell of 1.37 nm² by 25 Å, with a dipole correction. Its k-mesh is 2×2 shifted for structures and 3×3 for energies, which are extrapolated from a Gaussian smearing of 0.2 eV. Each energy had a search for lower electronic states. rev-vdW-DF2's also tested for a magnet, and the other methods have spin only where it found one. Wavenumbers are with the slab held still, so by the reduced mass the stretch of a bond to one of its atoms is too low, by up to about half where that atom is much the lighter. Reactants and products are each at their lowest found, and apart, from runs that aren't among those timed here. Free molecules and solids were relaxed in rev-vdW-DF2 too, in cells and meshes of their own, and each method has one cutoff for them and the slab. Atoms count as bonded within 1.22 times the sum of their covalent radii plus 0.1 Å, and hollows of different stacking aren't told apart.", "search": "The learned potential PET-MAD began 18 scans and 40 guesses with the bonds half made, and refined the lowest, which it also tried at 24 other places. Another learned potential climbed from 32 copies of the lowest tops. DFT tried 2 of the lowest paths, and a lower one may exist. Moves between sites and conformers are taken to be faster than the step. One calculator jumped between all these structures, which is the likely cause of any warning on its trajectory's energy.", "known_errors": ["Against 15 barriers of small molecules on Ru, Rh, Ir and NiAl, derived from measurements (three are those of functionals that match molecular beams, one of them RPBE), the mean absolute error was 0.41 eV (46% of the mean size) in rev-vdW-DF2, 0.50 (55%) in r²SCAN+rVV10, 0.35 (39%) in optB88-vdW and 0.16 (18%) in RPBE. On average rev-vdW-DF2 put the 7 from the gas 0.56 eV (77%) too low, the 5 splittings on the surface 0.29 eV (31%) too low and the 3 recombinations 0.28 eV (22%) too high. In rev-vdW-DF2, 29 differences between them of over 0.2 eV (0.87 on average) were 58% off, and 86% had the right sign. So rev-vdW-DF2 missed our pass mark (0.2 eV and 25%, with differences under 50% off and 85% right in sign). RPBE met it. Trends between faces are barely tested. No measured case had a halogen, a precursor or a large ligand, or was on Mo or a silicide.", "In all 26 whole reactions that were checked against tabulated enthalpies (of metal halides, carbonyls and RuO₄), all four methods put the way from the gaseous precursor to the film too far uphill, by a mean 1.6 to 1.9 eV a molecule (47% to 57% of the mean size). Their spread doesn't show this error, and how it's shared among the steps is unknown.", "A random 162 steps were searched again on PET-MAD alone, about three times as hard and from another seed. In rev-vdW-DF2 its top was over 0.1 eV lower (about 14% of a typical barrier) in 24, and that much higher in 11. Only 10 of the lower ones were converged saddles that lead to the products, and those were at most 0.5 eV lower.", "As a test of the program alone, VASP made r²SCAN+rVV10 single points on the same structures for 1099 steps of smaller fragments without spin. Its barriers differed from our DFT code's by a mean 0.004 eV (0.6% of their mean size), and by at most 0.03."], "outcome": "The top is a saddle that was converged on DFT's forces, with a negative curvature along its mode. DFT relaxations from its two sides gave the structures before and after it. Those could stop at 0.05 eV/Å, so either may be a shelf and no true minimum. The saddle's mode hardly changes the reacting Al–I distance, so it's mainly another motion, such as a turn, a slide or an approach to the slab.", "top_above_the_reactants_eV": {"rev-vdW-DF2": 0.1, "r²SCAN+rVV10": 0.12, "optB88-vdW": 0.1, "RPBE": 0.09, "range": "0.03 eV, 29% of their mean size (0.02 eV without RPBE)"}, "top_above_the_free_molecule_eV": {"rev-vdW-DF2": -2.02, "r²SCAN+rVV10": -2.12, "optB88-vdW": -2.0, "RPBE": -1.16, "range": "0.96 eV, 53% of their mean size (0.12 eV without RPBE)", "signs": "agree"}, "reaction_energy_eV": {"rev-vdW-DF2": 0.04, "r²SCAN+rVV10": 0.06, "optB88-vdW": 0.04, "RPBE": -0.03, "range": "0.09 eV, of values near zero (0.02 eV without RPBE)", "signs": "too near zero to tell"}, "rates": {"about": "By transition-state theory, at kT/h over the highest in free energy of the top and the two sides, with no tunnelling, diffusion or count of equivalent paths. Where two fragments meet, a constant is per site, and is to be multiplied by both coverages. The adsorbate's atoms vibrate harmonically on a rigid slab, with imaginary modes and those under 50 cm⁻¹ raised to that, which understates the entropy of what is loosely bound.", "°C": [200, 300, 400], "forward": {"rev-vdW-DF2_zero_point_change_to_the_top_eV": -0.01, "rev-vdW-DF2_prefactor_over_the_top_at_300_°C_per_s": "2.7e+12", "log10_rate_constant_per_s": {"rev-vdW-DF2": [11.5, 11.7, 11.8], "r²SCAN+rVV10": [11.3, 11.5, 11.6], "optB88-vdW": [11.5, 11.6, 11.8], "RPBE": [11.5, 11.7, 11.8], "range": [0.2, 0.2, 0.2], "range_without_RPBE": [0.2, 0.2, 0.2]}}, "backward": {"rev-vdW-DF2_zero_point_change_to_the_top_eV": 0.0, "rev-vdW-DF2_prefactor_over_the_top_at_300_°C_per_s": "5.9e+11", "log10_rate_constant_per_s": {"rev-vdW-DF2": [11.2, 11.3, 11.3], "r²SCAN+rVV10": [11.2, 11.3, 11.4], "optB88-vdW": [11.2, 11.3, 11.4], "RPBE": [10.5, 10.7, 10.9], "range": [0.7, 0.6, 0.5], "range_without_RPBE": [0.0, 0.0, 0.1]}}, "from_the_gas": {"about": "Of an ideal gas that is trapped at every collision, and then either leaves or takes this step, on 15 sites a nm².", "collisions_per_site_and_s_at_10_Pa": [5400.0, 4900.0, 4500.0], "log10_chance_per_collision": {"rev-vdW-DF2": [0.0, 0.0, 0.0], "r²SCAN+rVV10": [0.0, 0.0, 0.0], "optB88-vdW": [0.0, 0.0, 0.0], "RPBE": [0.0, 0.0, 0.0], "range": [0.0, 0.0, 0.0], "range_without_RPBE": [0.0, 0.0, 0.0]}}}, "in_rev-vdW-DF2": {"apart": {"AlCl2I*": "Al to 4 Al and 1 Ti; Cl to 1 Al (×2); I to 1 Al", "AlCl2*": "Al to 4 Al and 1 Ti; Cl to 1 Al (×2)", "I*": "I to 2 Al"}, "along_the_path": {"before": {"eV_against_the_top_on_the_structures_mesh": -0.09, "parting_Al1–I4_Å": 2.67, "bonded": "Al to 4 Al and 1 Ti; Cl to 1 Al (×2); I to 1 Al"}, "top": {"eV_against_the_top_on_the_structures_mesh": 0.0, "parting_Al1–I4_Å": 2.85, "bonded": "Al to 4 Al and 1 Ti; Cl to 1 Al; I to 1 Al"}, "after": {"eV_against_the_top_on_the_structures_mesh": -0.1, "parting_Al1–I4_Å": 3.74, "bonded": "Al to 4 Al and 1 Ti; Cl to 1 Al (×2); I to 2 Al"}}, "at_the_top": {"bonds_to_the_slab_Å": {"Al1–Ti(s)": [2.68], "Al1–Al(s)": [2.81, 2.84, 2.94, 3.0], "Cl3–Al(s)": [2.41], "I4–Al(s)": [2.8]}, "own_bonds_Å": {"Al1–Cl2": 2.21, "Al1–Cl3": 2.34, "Al1–I4": 2.85}, "bader_charge_e": -1.24, "bader_charges_e": {"Al1": 1.14, "Cl2": -0.82, "Cl3": -0.87, "I4": -0.68}, "work_function_eV": {"clean": 4.29, "with_it": 4.82}, "d_band_centre_of_the_bonded_atoms_when_clean_eV": 1.13, "largest_move_of_a_slab_atom_Å": 0.16, "wavenumbers_cm-1": "17i 28 39 82 87 102 130 152 172 194 310 427", "structure_Å": "Al1 0.00 0.00 1.45; Cl2 1.75 -0.04 2.79; Cl3 -1.38 1.60 2.46; I4 -1.54 -2.02 2.75; Ti(s) 0.07 0.07 -1.23; Al(s) -2.04 -1.35 0.08; Al(s) 2.21 -1.31 0.01; Al(s) -2.01 1.52 0.13; Al(s) 2.18 1.48 0.00"}}, "notes": ["No barrier was sought between the gas and its adsorbed state."], "run_times": ["a search for a fragment's poses with the learned potential PET-MAD (88 atoms): 650 s on 16 vCPUs (Intel Xeon).", "a search for a step's saddles with the learned potential PET-MAD (88 atoms): 1,169 s on 16 vCPUs (Intel Xeon).", "rev-vdW-DF2 search for a saddle and its ends in our DFT code, with the learned potential PET-MAD choosing the steps, 2 runs (88 atoms): 964 to 1,123 s each on 16 vCPUs (Intel Xeon).", "rev-vdW-DF2 relaxation of a slab in our DFT code (84 atoms): 24 s on 16 vCPUs (AMD EPYC).", "rev-vdW-DF2 single point on a slab in our DFT code, with a search for lower electronic states, 3 runs (84 to 88 atoms): 22 to 271 s each on 16 vCPUs (AMD EPYC).", "r²SCAN+rVV10 single point on a slab in our DFT code, with a search for lower electronic states, 2 runs (84 to 88 atoms): 85 to 216 s each on 16 vCPUs (AMD EPYC, Intel Xeon).", "optB88-vdW single point on a slab in our DFT code, with a search for lower electronic states, 2 runs (84 to 88 atoms): 35 to 46 s each on 16 vCPUs (AMD EPYC).", "RPBE single point on a slab in our DFT code, with a search for lower electronic states, 2 runs (84 to 88 atoms): 26 to 38 s each on 16 vCPUs (AMD EPYC).", "searches for saddles and their ends with a learned potential, and not DFT (88 atoms): 18 s on one shared H100.", "rev-vdW-DF2 force constants of an adsorbate by finite differences in our DFT code (88 atoms): 776 s on 16 vCPUs (Intel Xeon)."]}